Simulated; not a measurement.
{"formula": "Y3PtAl3Ge2", "space_group": "P-62m", "property": "orbital make-up of the electronic states", "method": {"name": "r²SCAN, with Löwdin's projections of the states", "program": "our DFT code", "known_error": "In our tests on 61 crystals, our DFT code and VASP agreed within 0.05 eV on a centre and 1 point on a share nine times in ten, but another choice of orbitals often changes a share by 10 to 60% of itself, and typically moves a centre by 0.1 eV, or by 0.3 for an early metal's d and 0.7 for a metal's p."}, "notes": ["Our DFT code projects the states on free atoms' orbitals, made orthogonal by Löwdin's method, and our own script averages over energy, so counts and shares are approximate.", "A shell's centre is the mean energy of the middle 80% of its filled states, over all its element's atoms, and its marks are the means around their 10% and 90% points. Its count includes its share of the bonds, so a formally empty shell has one too.", "Energies are from the Fermi level, and states are counted down to −12 eV, or −17 for Y 4d, Al 3p, Ge 4s and Ge 4p. A shell may have gaps between its marks, so its centre is a mean and needn't be a level. Weight in a distant band can pull a mark far out, and the centre too.", "Densities of states are of both spins, and are converged to about 5%, except beside narrow peaks and in dips. Those at the Fermi level are averaged over about 0.1 eV, so beside a steep edge they take in its tail.", "The rest of the states lies in shells that aren't named, such as most elements' outer s, or in no orbital, as between the atoms. Most metals' empty p shells aren't projected on, so their neighbours' counts and shares take in part of that weight.", "The d shell of Y is wide enough to take in part of the neighbours' states, so its weight in the filled states and at the Fermi level can be too high.", "These states are calculated without spin–orbit coupling, which would split Pt 5d."], "values": {"filled_shells": {"Y 4d": {"electrons_per_atom": 2.2, "centre_eV": -2.88, "lower_mark_eV": -7.5, "upper_mark_eV": -0.4}, "Pt 5d": {"electrons_per_atom": 8.9, "centre_eV": -4.58, "lower_mark_eV": -5.9, "upper_mark_eV": -3.1}, "Al 3p": {"electrons_per_atom": 2.2, "centre_eV": -3.89, "lower_mark_eV": -8.6, "upper_mark_eV": -1.1}, "Ge 4s": {"electrons_per_atom": 1.3, "centre_eV": -9.32, "lower_mark_eV": -10.4, "upper_mark_eV": -5.5}, "Ge 4p": {"electrons_per_atom": 3.0, "centre_eV": -3.19, "lower_mark_eV": -5.8, "upper_mark_eV": -1.7}}, "states_at_the_fermi_level_per_eV_per_atom": 0.44, "mean_states_per_eV_per_atom_in_ranges_from_the_fermi_level": {"−1.5 to 0 eV": 0.26, "−0.3 to 0 eV": 0.38, "0 to 0.3 eV": 0.4, "0 to 1.5 eV": 0.55}, "shares_at_the_fermi_level_percent": {"Y 4d": 46, "Al 3p": 24, "Pt 5d": 10, "Ge 4p": 9, "Ge 4s": 2, "the rest": 10}, "states_at_the_fermi_level_per_eV_per_atom_of_its_element": {"Y 4d": 0.61, "Pt 5d": 0.4, "Al 3p": 0.32, "Ge 4s": 0.045, "Ge 4p": 0.17}}, "structure": {"cell": {"a": 6.973, "c": 4.227}, "sites": [["Y", "3f", 0.4147, 0, 0], ["Pt", "1a", 0, 0, 0], ["Al", "3g", 0.7693, 0, 0.5], ["Ge", "2d", "1/3", "2/3", 0.5]], "relaxed_in": "r²SCAN", "starting_structure": "a calculated one from the Open Quantum Materials Database"}, "ground_state": {"method": "r²SCAN", "program": "our DFT code", "energy_above_hull_meV_per_atom": 0, "magnetic_order": "none"}, "notes_on_the_results": {"notes": ["Within 1.5 eV of the Fermi level the density of states, per eV and atom and averaged over about 0.1 eV, is highest (0.91) at +1.15 eV. Within 1.5 eV of the Fermi level it is lowest (0.11) at −0.90 eV."]}, "run_times": {"this_property": ["Our DFT code, r²SCAN single point with density of states (9 atoms, 324 k-points, 1,936-point k-mesh for the density of states): 18 s on 16 vCPUs (AMD EPYC)."]}}